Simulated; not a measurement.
{"formula": "Co2(TeO3)Br2", "space_group": "Pccn", "property": "relaxed structure and formation energy", "method": {"name": "r²SCAN+U+rVV10 (U = 2.3 eV on Co)", "program": "dft", "known_error": "On oxides and halides with a U in our tests, it missed measured formation enthalpies by 0.03 eV per atom and volumes by 2% on average. Its competing phases and elements may have used any of our builds. Put on one zero, their energies agreed within 0.13 meV per atom in nine of ten, but about one magnetic run in fifty ended in another state."}, "notes": ["A learned potential took the relaxation's first steps, and DFT finished it. No distortion of lower symmetry was looked for, except any that an order of spins or orbitals brings, so the crystal may be unstable against one.", "The values with spin–orbit coupling rest on a further run, with no atom moved and the spins started along c. All the others leave it out.", "The hull is built from a list of measured and predicted phases of these elements, in the same method. Most of those were relaxed by a learned potential and then loosely by DFT, which in a few left the potential's cell as it was.", "The energies of the metals with a U, and of O₂, F₂ and Cl₂, each have a shift that is fitted to measured formation enthalpies.", "A label such as Co1 counts that element's sites, in the structure's order.", "In our tests on oxides, the gap in r²SCAN with a U missed measured ones by 0.5 eV on average, and was about as often too wide as too narrow.", "r²SCAN+U+rVV10 can choose the wrong magnetic order, or give one to a crystal that really has none."], "caution": "Some of these results are doubtful; see the notes after them.", "structure": {"cell": {"a": 10.511, "b": 15.731, "c": 7.699}, "sites": [["Co", "8e", 0.0006, 0.1019, 0.1545], ["Co", "8e", 0.2293, 0.0386, 0.3926], ["Te", "8e", 0.0254, 0.0996, 0.7102], ["Br", "8e", 0.0919, 0.2069, 0.3441], ["Br", "8e", 0.2127, 0.6215, 0.4562], ["O", "8e", 0.0519, 0.0097, 0.3125], ["O", "8e", 0.0854, 0.0784, 0.9378], ["O", "8e", 0.1897, 0.063, 0.6444]], "relaxed_in": "r²SCAN+U+rVV10 (U = 2.3 eV on Co)", "before_relaxation": {"source": "a calculated one from the Materials Project", "space_group": "Pccn", "cell": {"a": 10.678, "b": 16.26, "c": 7.836}, "sites": [["Co", "8e", 0.0071, 0.1012, 0.1549], ["Co", "8e", 0.2288, 0.0368, 0.3942], ["Te", "8e", 0.0267, 0.098, 0.7112], ["Br", "8e", 0.0892, 0.2052, 0.3428], ["Br", "8e", 0.2087, 0.6171, 0.4419], ["O", "8e", 0.055, 0.0081, 0.3066], ["O", "8e", 0.0891, 0.0817, 0.9369], ["O", "8e", 0.1881, 0.0604, 0.6434]]}}, "values": {"formation_energy_eV_per_atom": -1.034, "energy_above_hull_meV_per_atom": 2, "band_gap_eV": 3.13, "gap_is_direct": false, "least_direct_gap_eV": 3.15, "density_g_per_cm3": 4.73, "volume_Å3_per_atom": 19.89, "magnetic_order": "antiferromagnetic", "kind_of_order_is_decided_in_this_method": true, "net_moment_μB_per_formula_unit": 0.0, "formation_energy_with_spin_orbit_eV_per_atom": -1.026, "band_gap_with_spin_orbit_eV": 3.08, "dimensions_of_bonding": 2, "is_polar": false, "nearest_neighbours_Å": {"Te–O": 1.89, "Co–O": 1.93, "Co–Br": 2.4}, "neighbours": {"Co1": "2 O at 1.93 and 1.97 Å (106° apart) and 2 Br at 2.40 and 2.42 Å [CoO₂Br₂ tetrahedron, angles 91 to 124°]", "Co2": "4 O (2 at 2.02, 1 at 2.08 and 1 at 2.13 Å) and 2 Br at 2.64 and 3.04 Å [CoO₄Br₂ octahedron, uneven bonds, angles 74 to 104°]", "Te": "3 O (2 at 1.89 and 1 at 1.91 Å) [TeO₃ trigonal pyramid]", "Br1": "2 Co at 2.40 and 3.04 Å (70° apart)", "Br2": "2 Co at 2.42 and 2.64 Å (92° apart)", "O1, O2 and O3": "1 Te at 1.89 to 1.91 Å and 2 Co at 1.93 to 2.13 Å"}, "shortest_distances_of_other_pairs_Å": {"Co–Te": 3.09, "Co–Co": 3.18}, "lowest_mixture_of_other_formulas": [{"formula": "Co5(TeO3)4Br2", "space_group": "C2/c", "share_of_atoms": 0.719, "formation_energy_eV_per_atom": -1.175, "structure_is_from": "the Materials Project"}, {"formula": "CoBr2", "space_group": "P-3m1", "share_of_atoms": 0.281, "formation_energy_eV_per_atom": -0.679, "structure_is_from": "the Materials Project"}], "energy_above_that_mixture_meV_per_atom": 2}, "notes_on_the_results": {"notes": ["Through its 2 Br and 2 O, Co1 shares an edge with 1 Co, and corners with 2 Co (Co–O/Br–Co 92 to 130°) and 2 Te. Through its 2 Br and 4 O, Co2 shares edges with 1 Co and 1 Te, and corners with 4 Co (Co–O/Br–Co 92 to 138°) and 2 Te. Through its 3 O, Te shares an edge with 1 Co, and corners with 4 Co.", "The strongest bonds, judged by their lengths, form layers, and the shortest contact between those is Te–Br at 3.29 Å.", "The formation energy is relative to Co's fitted energy, trigonal Te, solid Br₂ and O₂'s fitted energy.", "Learned potentials relaxed some other structures of this formula and put them higher, and DFT didn't calculate them. The nearest is in space group P2_1/m, and is estimated to lie about 125 meV per atom higher.", "The relaxed crystal is itself among the listed phases, one from the Materials Project, and the Materials Project or the COD lists a sample in its space group.", "Occupations of the d shells' natural orbitals, out of 1 for each spin, with U = 2.3 eV on Co: Co1, majority 1.00 × 2, 0.99 × 3 and minority 0.99 × 2, 0.13, 0.11, 0.07; Co2, majority 1.00 × 3, 0.99 × 2 and minority 1.00, 0.99, 0.14, 0.09, 0.05.", "The electrons with a U may settle in several states, and this is the lowest that a search found in this cell.", "The band gap is indirect, from a point near k = (0.44, 0, 0.25) to a point near k = (0.22, 0, 0.25). At their nearest, the two edges' k-points lie 0.13 Å⁻¹ apart. The least direct gap lies at a point near k = (0.47, 0, 0.23). Here k is in the reciprocal axes of the conventional cell."]}, "run_times": {"relaxation_and_ground_state": ["The learned potential PET-OMat, first guess at the structure, which DFT may not use (64 atoms): 19 s on 4 vCPUs (Intel Xeon).", "r²SCAN+U+rVV10 single point, 89 runs: from 20 s to 2.3 min (both of those: 64 atoms, 8 k-points, spin-polarised, light settings) on 16 vCPUs, summing to 99 min.", "r²SCAN+U+rVV10 search for the lowest filling of the orbitals, 2 runs (64 atoms, 4 k-points, spin-polarised, light settings): 3.7 to 15 min each on 16 vCPUs (Intel Xeon).", "r²SCAN+U+rVV10 relaxation, 4 runs (64 atoms, spin-polarised): from 95 s (36 k-points, 2 steps) to 7.6 min (36 k-points, 6 steps) on 16 vCPUs (Intel Xeon), summing to 18 min.", "r²SCAN+U+rVV10 single point with band energies, 4 runs (64 atoms, spin-polarised): from 85 s (36 k-points, bands at 20 k-points) to 5.0 min (36 k-points, bands at 36 k-points) on 16 vCPUs, summing to 12 min.", "r²SCAN+U+rVV10+SOC single point with band energies (64 atoms, 8 k-points, bands at 18 k-points): 7.8 min on 16 vCPUs (Intel Xeon).", "Together these used 42 vCPU-hours."]}}